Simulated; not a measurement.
{"formula": "NiMn5O12", "space_group": "C2/m", "property": "electric field gradients and quadrupole couplings", "method": {"name": "r²SCAN+U+rVV10 (U = 2.4 eV on Ni and 1.7 eV on Mn)", "program": "our DFT code", "known_error": "In our tests on 74 crystals, none a known magnet or with a U, 83 quadrupole couplings lay typically 10% from the measured ones, but small ones can be far off, and in four salts with nearly degenerate d orbitals Fe's Mössbauer splittings were mostly 1.6 to 3 times too large."}, "notes": ["The gradients are for atoms at rest. Vzz is the tensor's principal value of largest size. A coupling is the size of eQVzz/h, for the isotope's tabulated quadrupole moment Q (Stone, IAEA, INDC(NDS)-0833, 2021). A site's number counts its element's sites in the structure's order.", "The gradient at Ni is less sure than the known error says. In our repeats of gradients over 0.3 × 10²¹ V/m² that passed our other checks, our DFT code's and VASP's sizes differed by over a quarter at 17 of 48 sites of Ni and 12 of 44 of Ir, against 4% of all others.", "The gradients are those of the magnetic state, whose order, uneven filling of the orbitals or slight distortion can give a site a gradient or an asymmetry that the structure's symmetry forbids. Where it makes a site's atoms differ, the largest is given. An NQR line leaves out the hyperfine field of that order, which would split it.", "The remaining notes are on the crystal's structure and ground state.", "In our tests on oxides, the gap in r²SCAN with a U missed measured ones by 0.5 eV on average, and was about as often too wide as too narrow.", "r²SCAN+U+rVV10 can choose the wrong magnetic order, or give one to a crystal that really has none."], "caution": "Some of these results are doubtful; see the notes after them.", "structure": {"cell": {"a": 4.934, "b": 8.546, "c": 8.959, "beta": 100.58}, "sites": [["Ni", "2a", 0, 0, 0], ["Mn", "2d", 0, 0.5, 0.5], ["Mn", "4g", 0, 0.3333, 0], ["Mn", "4h", 0, 0.1666, 0.5], ["O", "4i", 0.1307, 0, 0.3921], ["O", "4i", 0.2929, 0, 0.8932], ["O", "8j", 0.1999, 0.1643, 0.1068], ["O", "8j", 0.1306, 0.3333, 0.3918]], "relaxed_in": "r²SCAN+U+rVV10 (U = 2.4 eV on Ni and 1.7 eV on Mn)", "starting_structure": "a calculated one from the Alexandria database"}, "values": {"sites": {"Ni": {"Vzz_1e21_V_per_m2": -3.55, "asymmetry": 0.0, "isotope": "61Ni", "quadrupole_coupling_size_MHz": 13.9, "highest_NQR_line_MHz": 6.96}, "Mn1": {"Vzz_1e21_V_per_m2": 1.92, "asymmetry": 0.07, "Vzz_axis": "at 59° to its shortest bond (to O)", "isotope": "55Mn", "quadrupole_coupling_size_MHz": 15.3, "highest_NQR_line_MHz": 4.58}, "Mn2": {"Vzz_1e21_V_per_m2": 2.49, "asymmetry": 0.0, "Vzz_axis": "at 60° to its shortest bond (to O)", "isotope": "55Mn", "quadrupole_coupling_size_MHz": 19.8, "highest_NQR_line_MHz": 5.95}, "Mn3": {"Vzz_1e21_V_per_m2": 1.91, "asymmetry": 0.03, "Vzz_axis": "at 59° to its shortest bond (to O)", "isotope": "55Mn", "quadrupole_coupling_size_MHz": 15.3, "highest_NQR_line_MHz": 4.58}, "O1": {"Vzz_1e21_V_per_m2": -3.39, "asymmetry": 0.01, "isotope": "17O", "quadrupole_coupling_size_MHz": 2.1, "highest_NQR_line_MHz": 0.63}, "O2": {"Vzz_1e21_V_per_m2": 5.28, "asymmetry": 0.84, "isotope": "17O", "quadrupole_coupling_size_MHz": 3.27, "highest_NQR_line_MHz": 0.888}, "O3": {"Vzz_1e21_V_per_m2": 5.28, "asymmetry": 0.84, "isotope": "17O", "quadrupole_coupling_size_MHz": 3.27, "highest_NQR_line_MHz": 0.888}, "O4": {"Vzz_1e21_V_per_m2": -3.3, "asymmetry": 0.01, "isotope": "17O", "quadrupole_coupling_size_MHz": 2.04, "highest_NQR_line_MHz": 0.613}}}, "ground_state": {"method": "r²SCAN+U+rVV10", "program": "our DFT code", "energy_above_hull_meV_per_atom": 110, "magnetic_order": "ferromagnetic"}, "notes_on_the_results": {"notes": ["By Löwdin's projections, Mn1's d orbitals hold 4.97 electrons, and dxy + dx²−y² − (dxz + dyz)/2 − dz² is −0.02, with z along the axis of Vzz; Mn2's d orbitals hold 4.97 electrons, and dxy + dx²−y² − (dxz + dyz)/2 − dz² is −0.03, with z along the axis of Vzz; Mn3's d orbitals hold 4.97 electrons, and dxy + dx²−y² − (dxz + dyz)/2 − dz² is −0.02, with z along the axis of Vzz. These counts move charge from anions to cations, so they compare only between sites with like neighbours, and to about 0.03 electron. A positive imbalance makes Vzz more positive, but uneven p orbitals, which aren't counted, often outweigh it.", "Where the asymmetry is near 1, Vzz's sign and axis say little."]}, "run_times": {"this_property": ["Our DFT code, r²SCAN+U+rVV10 single point with electric field gradients (18 atoms, 256 k-points, spin-polarised): 65 s on 16 vCPUs (AMD EPYC).", "Our DFT code, r²SCAN+U+rVV10 single point (18 atoms, 256 k-points, spin-polarised): 64 s on 16 vCPUs (AMD EPYC).", "Together these used 34 vCPU-minutes."]}}